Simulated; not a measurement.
{"material": "Hf₂Ga on Si(110)", "family": "metallic compounds on silicon and germanium", "design": {"semiconductor": "Si", "face": "(110)", "contact": "Hf2Ga"}, "name": "Hf₂Ga on Si(110)", "semiconductor": "Si", "semiconductor_face": "(110)", "contact": "Hf2Ga", "contact_structure": "relaxed from COD 1524524", "contact_space_group": "I4/mcm", "spin": "none, so any magnetic order is left out", "terminating_element": null, "segregated_element": null, "method": "Periodic cells of alternating semiconductor and contact, each with two interfaces and its own orientation of the contact, which takes the strain. The learned potential PET-MAD chose each cell's endings and arrangement. Our DFT code then relaxed all but the semiconductor's middle in r²SCAN (PAW, 480 eV). A barrier joins r²SCAN's Fermi level to the bulk's HSE06 band edges through the electrostatic potential in that middle, with spin–orbit coupling in the valence edge. It and the interface energy are means of the cell's two interfaces. The interface energy is against the bulk semiconductor and the strained contact, whose strain energy is the learned potential's, at the chemical potentials given, which are in the middle of any range that is left free, and against the pure element for any added atoms. That with no reservoir has each cell at the potentials that favour it least, of those that the two crystals allow. A relaxation has settled once its forces are under 0.12 eV/Å and the next step promises under 0.03 eV, or once they are under 0.35 eV/Å and two steps have gained under 0.03 eV.", "check_against_measurements": {"summary": "This method failed its comparison with measurements on such contacts. Against published barriers of 12 compound contacts on Si and Ge, half of them sputtered nitrides and most with one reading, it was 0.30 eV off (root mean square). The difference between two contacts was 0.36 eV off, which is worse than the 0.26 eV of predicting none, and had the right sign in only 7 of 18 pairs that differ by 0.2 eV or more. Three of the nitrides, including the worst miss, had an amorphous layer at the interface, which the calculation lacks, but it fails without them too. SiGe and interface energies are unchecked. So these values are this method's, and aren't known to be a real contact's.", "properties": {}}, "notes": ["every interface is clean and at 0 K; the search lets the outer 3 to 4 Å of each crystal mix, which for a reactive metal can take up most or all of the contact, as that may be only 11 Å thick", "the search is short and can miss the lowest arrangement, and the barriers have no image lowering or band bending", "the k-mesh is shifted to leave out the zone's centre, so states at a band's very edge aren't sampled; a negative barrier means that the Fermi level lies in the band, and its size is rough", "VASP supplied the band edges' small steps from the k-mesh to the true extrema, and the spin–orbit shift"], "caution": "Some of these results are doubtful; see the notes after them.", "electron_barrier_eV": 0.31, "hole_barrier_eV": 0.81, "hse06_band_gap_eV": 1.12, "interface_energy_J_per_m2": 0.09, "interface_energy_with_no_reservoir_J_per_m2": 0.42, "values_are": "means over the cells", "cells_without_a_result": 0, "barrier_standard_error_eV": 0.07, "barrier_standard_error_is": "from the 0.14 eV by which such a contact's cells usually scatter", "chemical_potentials_against_the_elements_eV": {"Si": 0.0, "Hf": -0.35, "Ga": -0.7}, "cells": [{"contact_face": "(110)", "contact_strains_percent": [5.0, 0.1], "area_angstrom2": 104.6, "formula": "Ga25Hf63Si125", "electron_barrier_eV": 0.35, "hole_barrier_eV": 0.77, "interface_energy_J_per_m2": -0.07, "depth_of_the_deepest_atom_whose_bonding_differs_from_the_bulks_angstrom": 3.9, "k_mesh": [6, 2, 1], "largest_force_eV_per_angstrom": 0.113, "relaxation_settled": true, "thickest_mixed_layer_angstrom": 3.7, "contact_atoms": 88, "contact_atoms_over_3.6_angstrom_from_the_semiconductors": 55, "structure_from_the_learned_potential": {"lattice_angstrom": [[0.0, 5.44, 0.0], [-19.232, 0.0, 0.0], [-4.776, -2.237, 39.882]], "species": ["Hf", "Hf", "Hf", "Hf", "Hf", "Hf", "Hf", "Hf", "Hf", "Hf", "Hf", "Hf", "Si", "Hf", "Hf", "Hf", "Si", "Hf", "Si", "Si", "Si", "Si", "Si", "Si", "Si", "Si", "Hf", "Hf", "Si", "Si", "Si", "Si", "Si", "Si", "Si", "Si", "Si", "Si", "Si", "Si", "Si", "Si", "Si", "Si", "Si", "Si", "Si", "Si", "Si", "Si", "Si", "Si", "Si", "Si", "Si", "Si", "Si", "Si", "Si", "Si", "Si", "Si", "Si", "Si", "Si", "Si", "Si", "Si", "Si", "Si", "Si", "Si", "Si", "Si", "Si", "Si", "Si", "Si", "Si", "Si", "Si", "Si", "Si", "Si", "Si", "Si", "Si", "Si", "Si", "Si", "Si", "Si", "Si", "Si", "Si", "Si", "Si", "Si", "Si", "Si", "Si", "Si", "Si", "Si", "Si", "Si", "Si", "Si", "Si", "Si", "Si", "Si", "Si", "Si", "Si", "Si", "Si", "Si", "Si", "Si", "Si", "Si", "Si", "Si", "Si", "Si", "Si", "Si", "Hf", "Si", "Si", "Si", "Si", "Si", "Si", "Si", "Hf", "Hf", "Si", "Si", "Si", "Si", "Si", "Si", "Si", "Hf", "Hf", "Hf", "Hf", "Hf", "Hf", "Ga", "Si", "Hf", "Hf", "Hf", "Hf", "Ga", "Ga", "Ga", "Ga", "Ga", "Ga", "Ga", "Ga", "Hf", "Hf", "Hf", "Hf", "Hf", "Hf", "Hf", "Hf", "Hf", "Hf", "Hf", "Hf", "Hf", "Hf", "Hf", "Hf", "Ga", "Ga", "Ga", "Ga", "Ga", "Ga", "Ga", "Ga", "Hf", "Hf", "Hf", "Hf", "Hf", "Hf", "Hf", "Hf", "Hf", "Hf", "Hf", "Hf", "Hf", "Hf", "Hf", "Hf", "Ga", "Ga", "Ga", "Ga", "Ga", "Ga", "Ga", "Ga"], "cartesian_positions_angstrom": [[-10.612, 1.066, -15.413], [-1.024, 1.031, -15.425], [-15.414, 3.788, -15.298], [-5.816, 3.802, -15.442], [-4.059, 0.915, -14.18], [-7.532, 1.104, -14.141], [-8.977, 3.657, -14.025], [-18.726, 3.647, -13.931], [-13.716, 0.978, -13.888], [-12.134, 3.784, -13.924], [-17.116, 1.022, -13.872], [-2.772, 3.67, -14.01], [-5.652, 2.655, -12.996], [-10.682, 1.181, -12.406], [-0.887, 1.096, -12.386], [-15.401, 4.167, -12.262], [-8.443, 5.262, -11.94], [-5.777, 5.18, -11.905], [-15.403, 1.449, -11.837], [-3.118, 5.234, -11.875], [-17.945, 4.95, -11.669], [-12.887, 5.008, -11.644], [-10.416, 3.829, -11.667], [-1.22, 3.748, -11.751], [-13.126, 2.527, -11.607], [-17.674, 2.507, -11.582], [-7.736, 2.548, -11.252], [-3.762, 2.49, -11.141], [-15.369, 0.111, -9.767], [0.064, 5.455, -9.658], [-11.514, 5.423, -9.686], [-9.537, 1.294, -9.685], [-1.959, 1.235, -9.633], [-7.615, 5.234, -9.652], [-3.936, 5.247, -9.609], [-5.785, 1.338, -9.548], [-13.377, 1.452, -9.492], [-17.341, 1.476, -9.465], [-15.371, 4.202, -7.753], [-9.636, 2.658, -7.732], [-11.494, 4.09, -7.726], [-1.89, 2.658, -7.729], [-0.026, 4.085, -7.734], [-7.693, 3.98, -7.671], [-3.85, 3.961, -7.658], [-5.78, 2.631, -7.6], [-13.462, 2.834, -7.649], [-17.283, 2.846, -7.628], [-13.45, 1.394, -5.776], [-9.61, 1.359, -5.772], [-5.77, 1.29, -5.71], [-1.922, 1.356, -5.77], [-17.307, 1.388, -5.772], [-11.528, 0.013, -5.788], [-7.708, -0.029, -5.778], [-3.83, -0.029, -5.777], [-0.004, 0.009, -5.792], [-15.376, 0.044, -5.775], [-11.539, 4.08, -3.846], [-7.693, 4.08, -3.846], [-3.846, 4.08, -3.846], [0.0, 4.08, -3.846], [-15.386, 4.08, -3.846], [-9.616, 2.72, -3.846], [-5.77, 2.72, -3.846], [-1.923, 2.72, -3.846], [-17.309, 2.72, -3.846], [-13.462, 2.72, -3.846], [-9.616, 1.36, -1.923], [-5.77, 1.36, -1.923], [-1.923, 1.36, -1.923], [-17.309, 1.36, -1.923], [-13.462, 1.36, -1.923], [-7.693, 0.0, -1.923], [-3.846, 0.0, -1.923], [-19.232, 0.0, -1.923], [-15.386, 0.0, -1.923], [-11.539, 0.0, -1.923], [-7.693, 4.08, 0.0], [-3.846, 4.08, 0.0], [0.0, 4.08, 0.0], [-15.386, 4.08, 0.0], [-11.539, 4.08, 0.0], [-5.77, 2.72, 0.0], [-1.923, 2.72, 0.0], [-17.309, 2.72, 0.0], [-13.462, 2.72, 0.0], [-9.616, 2.72, 0.0], [-5.77, 1.36, 1.923], [-1.923, 1.36, 1.923], [-17.309, 1.36, 1.923], [-13.462, 1.36, 1.923], [-9.616, 1.36, 1.923], [-3.846, 0.0, 1.923], [-19.232, 0.0, 1.923], [-15.386, 0.0, 1.923], [-11.539, 0.0, 1.923], [-7.693, 0.0, 1.923], [-3.846, 4.08, 3.846], [0.0, 4.08, 3.846], [-15.386, 4.08, 3.846], [-11.539, 4.08, 3.846], [-7.693, 4.08, 3.846], [-1.923, 2.72, 3.846], [-17.309, 2.72, 3.846], [-13.462, 2.72, 3.846], [-9.616, 2.72, 3.846], [-5.77, 2.72, 3.846], [-1.9, 1.319, 5.722], [-17.333, 1.373, 5.775], [-13.498, 1.354, 5.762], [-9.613, 1.374, 5.774], [-5.751, 1.334, 5.779], [0.014, -0.034, 5.806], [-15.429, -0.032, 5.799], [-11.55, 0.046, 5.724], [-7.694, -0.003, 5.77], [-3.824, -0.049, 5.841], [-13.55, 2.833, 7.601], [-1.794, 2.682, 7.617], [-17.426, 2.714, 7.714], [-5.728, 2.708, 7.691], [-11.582, 4.127, 7.619], [-7.684, 4.064, 7.684], [-9.665, 2.745, 7.699], [-15.494, 4.183, 7.837], [-3.801, 4.057, 7.832], [-19.216, 4.235, 7.904], [-15.603, 1.237, 8.98], [-1.197, 1.016, 9.207], [-11.525, 0.136, 9.445], [-18.106, 0.493, 9.482], [-7.711, 0.088, 9.529], [-5.867, 1.496, 9.71], [-13.125, 1.846, 9.709], [-9.572, 1.532, 9.718], [-2.185, 4.022, 10.0], [-9.568, 4.118, 10.825], [-4.435, 5.274, 10.695], [-18.911, 3.799, 10.931], [-17.036, 2.446, 10.962], [-14.196, 0.037, 10.939], [-2.672, 1.412, 11.024], [-7.267, 2.801, 11.143], [-12.168, 4.274, 11.444], [-16.629, 5.297, 11.827], [-14.555, 2.758, 11.854], [-11.436, 1.683, 11.879], [-4.723, 2.882, 11.992], [-0.256, 0.76, 11.942], [-6.65, 5.422, 12.126], [-1.607, 3.161, 12.635], [-9.235, 0.483, 12.691], [-3.373, 0.138, 13.322], [-17.914, 2.966, 13.513], [-8.125, 2.876, 13.596], [-13.339, 0.06, 13.571], [-10.668, 4.09, 13.992], [-15.583, 1.482, 14.229], [-13.044, 2.748, 14.202], [-5.685, 1.525, 14.33], [-17.902, 0.243, 14.309], [-3.392, 2.905, 14.468], [-0.989, 4.594, 14.523], [-7.962, 0.135, 14.653], [-10.644, 1.376, 15.06], [-15.541, 4.172, 15.137], [-5.655, 4.261, 15.215], [-0.959, 1.768, 15.25], [-9.111, 4.037, 16.59], [-4.108, 1.443, 16.736], [-18.548, 4.208, 16.699], [-13.856, 1.321, 16.589], [-12.236, 4.283, 16.482], [-7.293, 1.728, 16.725], [-2.634, 4.361, 16.768], [-17.104, 1.675, 16.65], [-10.629, 1.48, 18.029], [-5.726, 4.284, 18.176], [-0.981, 1.576, 18.193], [-15.459, 4.221, 18.087], [-13.035, 2.852, 18.855], [-8.202, 0.136, 18.876], [-3.361, 2.911, 19.054], [-17.814, 0.2, 19.005], [-10.654, 4.206, 18.9], [-5.756, 1.567, 19.038], [-0.961, 4.286, 19.046], [-15.427, 1.499, 18.955], [-13.029, 0.131, 19.756], [-8.238, 2.874, 19.744], [-3.37, 0.198, 19.895], [-17.799, 2.916, 19.869], [-11.394, 2.75, 21.192], [-6.562, 0.065, 21.246], [-1.714, 2.811, 21.371], [-16.18, 0.054, 21.31], [-14.655, 2.978, 21.24], [-9.848, 0.256, 21.181], [-4.992, 3.012, 21.352], [-0.213, 0.294, 21.362], [-13.01, 0.169, 22.714], [-8.208, 2.848, 22.697], [-3.357, 0.158, 22.83], [-17.819, 2.909, 22.805], [-15.404, 1.546, 23.582], [-10.605, 4.255, 23.468], [-5.809, 1.502, 23.602], [-0.964, 4.266, 23.706], [-12.996, 2.86, 23.523], [-8.225, 0.149, 23.482], [-3.379, 2.861, 23.676], [-17.804, 0.186, 23.66]]}, "structure_relaxed_in_r2scan": {"lattice_angstrom": [[0.0, 5.44, 0.0], [-19.232, 0.0, 0.0], [-4.767, -2.18, 39.866]], "species": ["Hf", "Hf", "Hf", "Hf", "Hf", "Hf", "Hf", "Hf", "Hf", "Hf", "Hf", "Hf", "Si", "Hf", "Hf", "Hf", "Si", "Hf", "Si", "Si", "Si", "Si", "Si", "Si", "Si", "Si", "Hf", "Hf", "Si", "Si", "Si", "Si", "Si", "Si", "Si", "Si", "Si", "Si", "Si", "Si", "Si", "Si", "Si", "Si", "Si", "Si", "Si", "Si", "Si", "Si", "Si", "Si", "Si", "Si", "Si", "Si", "Si", "Si", "Si", "Si", "Si", "Si", "Si", "Si", "Si", "Si", "Si", "Si", "Si", "Si", "Si", "Si", "Si", "Si", "Si", "Si", "Si", "Si", "Si", "Si", "Si", "Si", "Si", "Si", "Si", "Si", "Si", "Si", "Si", "Si", "Si", "Si", "Si", "Si", "Si", "Si", "Si", "Si", "Si", "Si", "Si", "Si", "Si", "Si", "Si", "Si", "Si", "Si", "Si", "Si", "Si", "Si", "Si", "Si", "Si", "Si", "Si", "Si", "Si", "Si", "Si", "Si", "Si", "Si", "Si", "Si", "Si", "Si", "Hf", "Si", "Si", "Si", "Si", "Si", "Si", "Si", "Hf", "Hf", "Si", "Si", "Si", "Si", "Si", "Si", "Si", "Hf", "Hf", "Hf", "Hf", "Hf", "Hf", "Ga", "Si", "Hf", "Hf", "Hf", "Hf", "Ga", "Ga", "Ga", "Ga", "Ga", "Ga", "Ga", "Ga", "Hf", "Hf", "Hf", "Hf", "Hf", "Hf", "Hf", "Hf", "Hf", "Hf", "Hf", "Hf", "Hf", "Hf", "Hf", "Hf", "Ga", "Ga", "Ga", "Ga", "Ga", "Ga", "Ga", "Ga", "Hf", "Hf", "Hf", "Hf", "Hf", "Hf", "Hf", "Hf", "Hf", "Hf", "Hf", "Hf", "Hf", "Hf", "Hf", "Hf", "Ga", "Ga", "Ga", "Ga", "Ga", "Ga", "Ga", "Ga"], "cartesian_positions_angstrom": [[-10.612, 0.992, -15.414], [-1.031, 0.97, -15.407], [-15.436, 3.715, -15.282], [-5.831, 3.736, -15.492], [-4.107, 0.841, -14.193], [-7.506, 1.06, -14.141], [-8.981, 3.581, -14.061], [-18.702, 3.612, -13.945], [-13.703, 0.906, -13.901], [-12.12, 3.733, -13.934], [-17.129, 0.991, -13.898], [-2.757, 3.6, -14.025], [-5.617, 2.668, -13.012], [-10.714, 1.09, -12.362], [-0.844, 1.064, -12.33], [-15.396, 4.155, -12.253], [-8.44, 5.212, -11.971], [-5.77, 5.17, -11.858], [-15.397, 1.445, -11.922], [-3.106, 5.213, -11.917], [-17.922, 4.917, -11.703], [-12.885, 4.94, -11.664], [-10.387, 3.771, -11.739], [-1.228, 3.724, -11.78], [-13.16, 2.477, -11.615], [-17.614, 2.478, -11.597], [-7.78, 2.473, -11.327], [-3.705, 2.413, -11.177], [-15.378, 0.179, -9.767], [0.084, 5.449, -9.654], [-11.572, 5.472, -9.667], [-9.537, 1.273, -9.656], [-1.948, 1.212, -9.604], [-7.624, 5.236, -9.662], [-3.935, 5.25, -9.642], [-5.805, 1.361, -9.578], [-13.376, 1.501, -9.459], [-17.372, 1.504, -9.448], [-15.382, 4.252, -7.754], [-9.64, 2.66, -7.738], [-11.496, 4.104, -7.734], [-1.895, 2.66, -7.734], [-0.029, 4.091, -7.723], [-7.689, 3.972, -7.669], [-3.857, 3.968, -7.664], [-5.777, 2.617, -7.603], [-13.48, 2.877, -7.631], [-17.28, 2.871, -7.615], [-13.454, 1.409, -5.776], [-9.613, 1.364, -5.77], [-5.771, 1.286, -5.706], [-1.925, 1.363, -5.768], [-17.309, 1.402, -5.77], [-11.532, 0.02, -5.793], [-7.71, -0.032, -5.782], [-3.83, -0.031, -5.779], [-0.005, 0.021, -5.792], [-15.381, 0.064, -5.77], [-11.539, 4.08, -3.846], [-7.693, 4.08, -3.846], [-3.846, 4.08, -3.846], [0.0, 4.08, -3.846], [-15.386, 4.08, -3.846], [-9.616, 2.72, -3.846], [-5.77, 2.72, -3.846], [-1.923, 2.72, -3.846], [-17.309, 2.72, -3.846], [-13.462, 2.72, -3.846], [-9.616, 1.36, -1.923], [-5.77, 1.36, -1.923], [-1.923, 1.36, -1.923], [-17.309, 1.36, -1.923], [-13.462, 1.36, -1.923], [-7.693, 0.0, -1.923], [-3.846, 0.0, -1.923], [-19.232, 0.0, -1.923], [-15.386, 0.0, -1.923], [-11.539, 0.0, -1.923], [-7.693, 4.08, 0.0], [-3.846, 4.08, 0.0], [0.0, 4.08, 0.0], [-15.386, 4.08, 0.0], [-11.539, 4.08, 0.0], [-5.77, 2.72, 0.0], [-1.923, 2.72, 0.0], [-17.309, 2.72, 0.0], [-13.462, 2.72, 0.0], [-9.616, 2.72, 0.0], [-5.77, 1.36, 1.923], [-1.923, 1.36, 1.923], [-17.309, 1.36, 1.923], [-13.462, 1.36, 1.923], [-9.616, 1.36, 1.923], [-3.846, 0.0, 1.923], [-19.232, 0.0, 1.923], [-15.386, 0.0, 1.923], [-11.539, 0.0, 1.923], [-7.693, 0.0, 1.923], [-3.846, 4.08, 3.846], [0.0, 4.08, 3.846], [-15.386, 4.08, 3.846], [-11.539, 4.08, 3.846], [-7.693, 4.08, 3.846], [-1.923, 2.72, 3.846], [-17.309, 2.72, 3.846], [-13.462, 2.72, 3.846], [-9.616, 2.72, 3.846], [-5.77, 2.72, 3.846], [-1.899, 1.306, 5.716], [-17.326, 1.38, 5.787], [-13.511, 1.354, 5.766], [-9.613, 1.371, 5.766], [-5.748, 1.332, 5.789], [0.022, -0.038, 5.817], [-15.429, -0.046, 5.786], [-11.554, 0.05, 5.725], [-7.693, -0.006, 5.771], [-3.822, -0.064, 5.848], [-13.558, 2.844, 7.604], [-1.786, 2.652, 7.615], [-17.414, 2.719, 7.738], [-5.73, 2.71, 7.706], [-11.589, 4.138, 7.624], [-7.704, 4.069, 7.699], [-9.679, 2.72, 7.7], [-15.509, 4.195, 7.84], [-3.788, 4.041, 7.84], [-19.235, 4.218, 7.899], [-15.595, 1.211, 9.001], [-1.18, 1.017, 9.222], [-11.586, 0.141, 9.47], [-18.064, 0.483, 9.508], [-7.712, 0.12, 9.518], [-5.84, 1.489, 9.735], [-13.139, 1.907, 9.752], [-9.574, 1.533, 9.746], [-2.167, 4.011, 10.031], [-9.572, 4.123, 10.793], [-4.409, 5.224, 10.646], [-18.88, 3.833, 10.968], [-17.031, 2.458, 10.996], [-14.164, 0.058, 11.004], [-2.719, 1.397, 10.993], [-7.251, 2.918, 11.086], [-12.148, 4.293, 11.492], [-16.602, 5.306, 11.829], [-14.551, 2.775, 11.896], [-11.404, 1.692, 11.886], [-4.764, 2.918, 12.042], [-0.282, 0.78, 11.934], [-6.606, 5.464, 12.123], [-1.683, 3.123, 12.657], [-9.239, 0.444, 12.723], [-3.369, 0.146, 13.334], [-17.912, 2.958, 13.558], [-8.14, 2.928, 13.552], [-13.294, 0.064, 13.626], [-10.669, 4.114, 14.044], [-15.567, 1.49, 14.223], [-13.041, 2.76, 14.238], [-5.701, 1.538, 14.338], [-17.892, 0.238, 14.331], [-3.409, 2.899, 14.486], [-0.974, 4.564, 14.502], [-7.923, 0.175, 14.646], [-10.622, 1.399, 15.079], [-15.528, 4.182, 15.145], [-5.664, 4.252, 15.184], [-0.971, 1.743, 15.241], [-9.062, 4.09, 16.603], [-4.132, 1.441, 16.717], [-18.59, 4.155, 16.683], [-13.86, 1.317, 16.593], [-12.214, 4.321, 16.502], [-7.338, 1.767, 16.731], [-2.63, 4.401, 16.738], [-17.069, 1.682, 16.635], [-10.597, 1.503, 18.034], [-5.751, 4.293, 18.155], [-0.977, 1.568, 18.171], [-15.44, 4.221, 18.086], [-13.029, 2.86, 18.84], [-8.197, 0.16, 18.898], [-3.362, 2.919, 19.022], [-17.824, 0.18, 18.969], [-10.65, 4.22, 18.907], [-5.757, 1.578, 19.014], [-0.974, 4.287, 19.032], [-15.433, 1.502, 18.946], [-13.023, 0.141, 19.751], [-8.221, 2.887, 19.771], [-3.381, 0.205, 19.895], [-17.803, 2.886, 19.86], [-11.412, 2.746, 21.184], [-6.549, 0.066, 21.248], [-1.736, 2.801, 21.353], [-16.207, 0.044, 21.289], [-14.652, 2.986, 21.231], [-9.856, 0.266, 21.202], [-4.985, 3.021, 21.338], [-0.197, 0.301, 21.343], [-13.004, 0.164, 22.696], [-8.195, 2.852, 22.716], [-3.355, 0.156, 22.817], [-17.813, 2.906, 22.776], [-15.409, 1.535, 23.554], [-10.61, 4.244, 23.453], [-5.796, 1.504, 23.588], [-0.956, 4.255, 23.681], [-13.005, 2.873, 23.514], [-8.212, 0.141, 23.474], [-3.375, 2.866, 23.655], [-17.809, 0.185, 23.66]]}}, {"contact_face": "(110)", "contact_strains_percent": [3.3, 1.8], "area_angstrom2": 104.6, "formula": "Ga24Hf63Si128", "electron_barrier_eV": 0.37, "hole_barrier_eV": 0.75, "interface_energy_J_per_m2": 0.05, "depth_of_the_deepest_atom_whose_bonding_differs_from_the_bulks_angstrom": 3.8, "k_mesh": [6, 2, 1], "largest_force_eV_per_angstrom": 0.052, "relaxation_settled": true, "thickest_mixed_layer_angstrom": 3.2, "contact_atoms": 87, "contact_atoms_over_3.6_angstrom_from_the_semiconductors": 53, "structure_from_the_learned_potential": {"lattice_angstrom": [[0.0, 5.44, 0.0], [-19.232, 0.0, 0.0], [-3.106, 2.686, 40.284]], "species": ["Hf", "Hf", "Hf", "Hf", "Hf", "Hf", "Hf", "Hf", "Hf", "Hf", "Hf", "Hf", "Si", "Hf", "Hf", "Hf", "Si", "Si", "Hf", "Si", "Si", "Si", "Si", "Si", "Si", "Si", "Hf", "Hf", "Si", "Si", "Si", "Si", "Si", "Si", "Si", "Si", "Si", "Si", "Si", "Si", "Si", "Si", "Si", "Si", "Si", "Si", "Si", "Si", "Si", "Si", "Si", "Si", "Si", "Si", "Si", "Si", "Si", "Si", "Si", "Si", "Si", "Si", "Si", "Si", "Si", "Si", "Si", "Si", "Si", "Si", "Si", "Si", "Si", "Si", "Si", "Si", "Si", "Si", "Si", "Si", "Si", "Si", "Si", "Si", "Si", "Si", "Si", "Si", "Si", "Si", "Si", "Si", "Si", "Si", "Si", "Si", "Si", "Si", "Si", "Si", "Si", "Si", "Si", "Si", "Si", "Si", "Si", "Si", "Si", "Si", "Si", "Si", "Si", "Si", "Si", "Si", "Si", "Si", "Si", "Si", "Si", "Si", "Si", "Si", "Si", "Si", "Si", "Si", "Si", "Si", "Si", "Si", "Si", "Si", "Si", "Si", "Si", "Hf", "Hf", "Si", "Si", "Si", "Si", "Si", "Si", "Si", "Si", "Hf", "Hf", "Hf", "Hf", "Hf", "Hf", "Hf", "Si", "Hf", "Hf", "Hf", "Hf", "Ga", "Ga", "Ga", "Ga", "Ga", "Ga", "Ga", "Ga", "Hf", "Hf", "Hf", "Hf", "Hf", "Hf", "Hf", "Hf", "Hf", "Hf", "Hf", "Hf", "Hf", "Hf", "Hf", "Hf", "Ga", "Ga", "Ga", "Ga", "Ga", "Ga", "Ga", "Ga", "Hf", "Hf", "Hf", "Hf", "Hf", "Hf", "Hf", "Hf", "Hf", "Hf", "Hf", "Hf", "Hf", "Hf", "Hf", "Hf", "Ga", "Ga", "Ga", "Ga", "Ga", "Ga", "Ga", "Ga"], "cartesian_positions_angstrom": [[-2.878, 1.112, -15.397], [-12.508, 1.122, -15.423], [-7.707, 3.826, -15.314], [-17.294, 3.89, -15.38], [-18.94, 1.093, -14.101], [-15.662, 1.092, -14.117], [-14.021, 3.746, -14.03], [-1.37, 3.737, -14.005], [-4.37, 3.764, -13.915], [-11.02, 3.769, -13.942], [-9.291, 1.072, -13.9], [-6.115, 1.064, -13.874], [-17.294, 2.76, -12.902], [-12.402, 1.225, -12.42], [-2.987, 1.223, -12.395], [-7.702, 4.168, -12.28], [-0.745, 5.318, -11.924], [-14.633, 5.316, -11.933], [-17.302, 5.261, -11.844], [-7.715, 1.468, -11.751], [-5.216, 5.064, -11.694], [-10.19, 5.068, -11.708], [-5.419, 2.568, -11.593], [-9.988, 2.568, -11.602], [-2.731, 3.872, -11.6], [-12.659, 3.873, -11.63], [-15.266, 2.598, -11.168], [-0.098, 2.597, -11.169], [-7.686, 0.087, -9.765], [-11.568, 5.378, -9.706], [-3.788, 5.367, -9.703], [-13.488, 1.3, -9.655], [-1.875, 1.304, -9.65], [-15.444, 5.289, -9.629], [-19.154, 5.29, -9.629], [-17.298, 1.391, -9.549], [-9.696, 1.431, -9.511], [-5.669, 1.415, -9.512], [-7.685, 4.164, -7.765], [-13.428, 2.675, -7.719], [-1.944, 2.676, -7.714], [-3.812, 4.088, -7.71], [-11.561, 4.091, -7.717], [-15.376, 3.995, -7.671], [0.004, 3.998, -7.671], [-9.609, 2.811, -7.659], [-5.764, 2.805, -7.662], [-17.303, 2.662, -7.595], [-13.46, 1.36, -5.77], [-9.611, 1.385, -5.777], [-5.767, 1.385, -5.776], [-1.916, 1.359, -5.769], [-17.305, 1.301, -5.715], [-11.54, 0.016, -5.785], [-7.689, 0.025, -5.786], [-3.84, 0.017, -5.782], [-0.01, -0.021, -5.774], [-15.368, -0.021, -5.774], [-11.539, 4.08, -3.846], [-7.693, 4.08, -3.846], [-3.846, 4.08, -3.846], [0.0, 4.08, -3.846], [-15.386, 4.08, -3.846], [-9.616, 2.72, -3.846], [-5.77, 2.72, -3.846], [-1.923, 2.72, -3.846], [-17.309, 2.72, -3.846], [-13.462, 2.72, -3.846], [-9.616, 1.36, -1.923], [-5.77, 1.36, -1.923], [-1.923, 1.36, -1.923], [-17.309, 1.36, -1.923], [-13.462, 1.36, -1.923], [-7.693, 0.0, -1.923], [-3.846, 0.0, -1.923], [-19.232, 0.0, -1.923], [-15.386, 0.0, -1.923], [-11.539, 0.0, -1.923], [-7.693, 4.08, 0.0], [-3.846, 4.08, 0.0], [0.0, 4.08, 0.0], [-15.386, 4.08, 0.0], [-11.539, 4.08, 0.0], [-5.77, 2.72, 0.0], [-1.923, 2.72, 0.0], [-17.309, 2.72, 0.0], [-13.462, 2.72, 0.0], [-9.616, 2.72, 0.0], [-5.77, 1.36, 1.923], [-1.923, 1.36, 1.923], [-17.309, 1.36, 1.923], [-13.462, 1.36, 1.923], [-9.616, 1.36, 1.923], [-3.846, 0.0, 1.923], [-19.232, 0.0, 1.923], [-15.386, 0.0, 1.923], [-11.539, 0.0, 1.923], [-7.693, 0.0, 1.923], [-3.846, 4.08, 3.846], [0.0, 4.08, 3.846], [-15.386, 4.08, 3.846], [-11.539, 4.08, 3.846], [-7.693, 4.08, 3.846], [-1.923, 2.72, 3.846], [-17.309, 2.72, 3.846], [-13.462, 2.72, 3.846], [-9.616, 2.72, 3.846], [-5.77, 2.72, 3.846], [-1.924, 1.343, 5.778], [-17.297, 1.336, 5.754], [-13.486, 1.36, 5.753], [-9.606, 1.334, 5.723], [-5.781, 1.392, 5.802], [0.003, -0.01, 5.754], [-15.376, -0.022, 5.778], [-11.575, 0.045, 5.706], [-7.672, -0.025, 5.877], [-3.855, -0.002, 5.814], [-9.648, 2.935, 7.421], [-19.22, 4.016, 7.628], [-11.656, 4.113, 7.571], [-15.334, 4.001, 7.671], [-5.803, 2.744, 7.757], [-17.268, 2.708, 7.658], [-13.456, 2.643, 7.712], [-1.936, 2.689, 7.712], [-3.842, 4.094, 7.789], [-5.588, 0.618, 8.905], [-7.774, 4.252, 8.021], [-9.642, 1.502, 9.154], [-11.57, 0.036, 9.472], [-19.113, 5.454, 9.451], [-17.167, 1.239, 9.476], [-15.328, 5.236, 9.656], [-1.727, 1.396, 9.689], [-13.502, 1.43, 9.777], [-3.438, 5.149, 9.903], [-7.101, 2.436, 10.213], [-9.161, 5.08, 10.77], [-6.563, 5.182, 10.971], [-11.545, 3.756, 11.191], [-4.828, 1.38, 11.141], [-9.563, 2.424, 11.439], [-2.055, 3.279, 11.29], [-19.216, 4.302, 11.44], [-16.322, 1.842, 11.576], [-14.419, 0.329, 11.918], [-13.935, 3.16, 12.062], [-18.858, 1.535, 12.106], [-11.864, 0.904, 12.277], [-4.556, 3.819, 12.238], [-16.754, 4.31, 12.387], [-2.583, 0.903, 12.416], [-7.594, 3.705, 12.868], [-9.271, 0.757, 13.251], [-6.075, 1.009, 13.594], [-10.625, 3.712, 13.782], [-1.201, 3.844, 13.854], [-15.606, 1.212, 14.11], [-13.047, 5.068, 14.606], [-13.025, 2.377, 14.631], [-3.621, 2.379, 14.603], [-17.992, 2.617, 14.617], [-3.645, 5.134, 14.655], [-18.009, 5.321, 14.66], [-8.318, 2.292, 15.049], [-8.263, 5.037, 15.129], [-1.179, 1.145, 15.446], [-5.892, 3.685, 15.57], [-15.54, 3.894, 15.496], [-10.742, 0.97, 15.65], [-2.702, 3.751, 16.973], [-17.032, 1.192, 16.981], [-12.243, 3.751, 17.054], [-7.427, 1.026, 17.293], [-4.49, 1.057, 17.025], [-18.982, 3.892, 16.953], [-14.056, 0.993, 16.974], [-9.339, 3.683, 17.232], [-1.201, 1.09, 18.43], [-15.578, 3.818, 18.466], [-10.809, 1.035, 18.604], [-5.985, 3.749, 18.554], [-3.571, 2.424, 19.343], [-17.99, 5.186, 19.271], [-13.214, 2.41, 19.353], [-8.397, 5.095, 19.503], [-3.573, 5.131, 19.328], [-18.006, 2.474, 19.278], [-13.206, 5.13, 19.374], [-8.387, 2.395, 19.52], [-5.964, 1.035, 20.257], [-1.163, 3.813, 20.144], [-15.611, 1.088, 20.182], [-10.821, 3.752, 20.28], [-2.638, 1.055, 21.625], [-17.086, 3.81, 21.624], [-12.29, 1.064, 21.707], [-7.445, 3.768, 21.797], [-4.496, 3.781, 21.668], [-18.929, 1.085, 21.594], [-14.141, 3.77, 21.696], [-9.353, 1.04, 21.781], [-1.178, 3.78, 23.07], [-15.597, 1.065, 23.131], [-10.813, 3.777, 23.221], [-6.0, 1.051, 23.195], [-3.535, 5.17, 23.937], [-18.009, 2.395, 23.915], [-13.193, 5.138, 24.025], [-8.402, 2.404, 24.078], [-3.564, 2.378, 23.946], [-18.043, 5.174, 23.91], [-13.212, 2.414, 24.036], [-8.42, 5.13, 24.075]]}, "structure_relaxed_in_r2scan": {"lattice_angstrom": [[0.0, 5.44, 0.0], [-19.232, 0.0, 0.0], [-3.118, 2.816, 40.258]], "species": ["Hf", "Hf", "Hf", "Hf", "Hf", "Hf", "Hf", "Hf", "Hf", "Hf", "Hf", "Hf", "Si", "Hf", "Hf", "Hf", "Si", "Si", "Hf", "Si", "Si", "Si", "Si", "Si", "Si", "Si", "Hf", "Hf", "Si", "Si", "Si", "Si", "Si", "Si", "Si", "Si", "Si", "Si", "Si", "Si", "Si", "Si", "Si", "Si", "Si", "Si", "Si", "Si", "Si", "Si", "Si", "Si", "Si", "Si", "Si", "Si", "Si", "Si", "Si", "Si", "Si", "Si", "Si", "Si", "Si", "Si", "Si", "Si", "Si", "Si", "Si", "Si", "Si", "Si", "Si", "Si", "Si", "Si", "Si", "Si", "Si", "Si", "Si", "Si", "Si", "Si", "Si", "Si", "Si", "Si", "Si", "Si", "Si", "Si", "Si", "Si", "Si", "Si", "Si", "Si", "Si", "Si", "Si", "Si", "Si", "Si", "Si", "Si", "Si", "Si", "Si", "Si", "Si", "Si", "Si", "Si", "Si", "Si", "Si", "Si", "Si", "Si", "Si", "Si", "Si", "Si", "Si", "Si", "Si", "Si", "Si", "Si", "Si", "Si", "Si", "Si", "Si", "Hf", "Hf", "Si", "Si", "Si", "Si", "Si", "Si", "Si", "Si", "Hf", "Hf", "Hf", "Hf", "Hf", "Hf", "Hf", "Si", "Hf", "Hf", "Hf", "Hf", "Ga", "Ga", "Ga", "Ga", "Ga", "Ga", "Ga", "Ga", "Hf", "Hf", "Hf", "Hf", "Hf", "Hf", "Hf", "Hf", "Hf", "Hf", "Hf", "Hf", "Hf", "Hf", "Hf", "Hf", "Ga", "Ga", "Ga", "Ga", "Ga", "Ga", "Ga", "Ga", "Hf", "Hf", "Hf", "Hf", "Hf", "Hf", "Hf", "Hf", "Hf", "Hf", "Hf", "Hf", "Hf", "Hf", "Hf", "Hf", "Ga", "Ga", "Ga", "Ga", "Ga", "Ga", "Ga", "Ga"], "cartesian_positions_angstrom": [[-2.86, 0.954, -15.389], [-12.529, 0.963, -15.421], [-7.706, 3.695, -15.313], [-17.295, 3.72, -15.491], [-18.893, 0.953, -14.14], [-15.708, 0.967, -14.148], [-14.079, 3.601, -14.046], [-1.302, 3.591, -14.034], [-4.328, 3.651, -13.916], [-11.062, 3.665, -13.955], [-9.32, 0.936, -13.931], [-6.081, 0.922, -13.896], [-17.309, 2.719, -12.97], [-12.357, 1.102, -12.37], [-3.042, 1.086, -12.336], [-7.704, 4.127, -12.276], [-0.75, 5.233, -11.96], [-14.632, 5.238, -11.967], [-17.304, 5.202, -11.807], [-7.713, 1.42, -11.888], [-5.204, 4.927, -11.702], [-10.203, 4.942, -11.728], [-5.491, 2.475, -11.612], [-9.92, 2.482, -11.627], [-2.66, 3.772, -11.666], [-12.716, 3.782, -11.684], [-15.254, 2.452, -11.236], [-0.126, 2.445, -11.228], [-7.69, 0.16, -9.762], [-11.497, 5.426, -9.687], [-3.882, 5.424, -9.676], [-13.497, 1.258, -9.638], [-1.878, 1.254, -9.627], [-15.452, 5.261, -9.663], [-19.153, 5.258, -9.66], [-17.303, 1.402, -9.573], [-9.702, 1.482, -9.472], [-5.68, 1.476, -9.463], [-7.693, 4.235, -7.756], [-13.434, 2.669, -7.736], [-1.945, 2.669, -7.732], [-3.811, 4.095, -7.722], [-11.571, 4.099, -7.728], [-15.385, 3.988, -7.674], [0.007, 3.987, -7.671], [-9.596, 2.86, -7.637], [-5.789, 2.86, -7.634], [-17.305, 2.641, -7.595], [-13.46, 1.367, -5.771], [-9.616, 1.405, -5.776], [-5.768, 1.405, -5.775], [-1.922, 1.366, -5.769], [-17.306, 1.291, -5.707], [-11.541, 0.022, -5.793], [-7.692, 0.058, -5.773], [-3.842, 0.023, -5.791], [-0.016, -0.024, -5.778], [-15.364, -0.024, -5.779], [-11.539, 4.08, -3.846], [-7.693, 4.08, -3.846], [-3.846, 4.08, -3.846], [0.0, 4.08, -3.846], [-15.386, 4.08, -3.846], [-9.616, 2.72, -3.846], [-5.77, 2.72, -3.846], [-1.923, 2.72, -3.846], [-17.309, 2.72, -3.846], [-13.462, 2.72, -3.846], [-9.616, 1.36, -1.923], [-5.77, 1.36, -1.923], [-1.923, 1.36, -1.923], [-17.309, 1.36, -1.923], [-13.462, 1.36, -1.923], [-7.693, 0.0, -1.923], [-3.846, 0.0, -1.923], [-19.232, 0.0, -1.923], [-15.386, 0.0, -1.923], [-11.539, 0.0, -1.923], [-7.693, 4.08, 0.0], [-3.846, 4.08, 0.0], [0.0, 4.08, 0.0], [-15.386, 4.08, 0.0], [-11.539, 4.08, 0.0], [-5.77, 2.72, 0.0], [-1.923, 2.72, 0.0], [-17.309, 2.72, 0.0], [-13.462, 2.72, 0.0], [-9.616, 2.72, 0.0], [-5.77, 1.36, 1.923], [-1.923, 1.36, 1.923], [-17.309, 1.36, 1.923], [-13.462, 1.36, 1.923], [-9.616, 1.36, 1.923], [-3.846, 0.0, 1.923], [-19.232, 0.0, 1.923], [-15.386, 0.0, 1.923], [-11.539, 0.0, 1.923], [-7.693, 0.0, 1.923], [-3.846, 4.08, 3.846], [0.0, 4.08, 3.846], [-15.386, 4.08, 3.846], [-11.539, 4.08, 3.846], [-7.693, 4.08, 3.846], [-1.923, 2.72, 3.846], [-17.309, 2.72, 3.846], [-13.462, 2.72, 3.846], [-9.616, 2.72, 3.846], [-5.77, 2.72, 3.846], [-1.915, 1.357, 5.781], [-17.293, 1.342, 5.763], [-13.464, 1.351, 5.75], [-9.592, 1.356, 5.742], [-5.761, 1.396, 5.805], [0.006, -0.001, 5.754], [-15.366, -0.018, 5.777], [-11.548, 0.04, 5.712], [-7.662, -0.011, 5.87], [-3.837, 0.009, 5.805], [-9.582, 2.963, 7.456], [-19.217, 4.034, 7.634], [-11.613, 4.116, 7.595], [-15.304, 3.998, 7.653], [-5.791, 2.788, 7.732], [-17.26, 2.722, 7.665], [-13.421, 2.637, 7.706], [-1.931, 2.701, 7.726], [-3.835, 4.128, 7.79], [-5.635, 0.64, 8.842], [-7.711, 4.327, 8.035], [-9.669, 1.461, 9.148], [-11.582, 0.089, 9.461], [-19.088, 5.475, 9.464], [-17.131, 1.237, 9.463], [-15.277, 5.27, 9.606], [-1.712, 1.411, 9.711], [-13.51, 1.468, 9.797], [-3.418, 5.164, 9.916], [-7.152, 2.431, 10.154], [-9.166, 5.128, 10.858], [-6.57, 5.145, 10.942], [-11.565, 3.79, 11.204], [-4.861, 1.371, 11.129], [-9.602, 2.475, 11.455], [-2.047, 3.33, 11.292], [-19.16, 4.266, 11.44], [-16.318, 1.836, 11.564], [-14.432, 0.297, 11.912], [-13.942, 3.148, 12.087], [-18.863, 1.536, 12.059], [-11.881, 0.929, 12.3], [-4.547, 3.81, 12.217], [-16.738, 4.27, 12.468], [-2.602, 0.948, 12.398], [-7.587, 3.663, 12.876], [-9.321, 0.814, 13.31], [-6.124, 0.953, 13.582], [-10.663, 3.694, 13.831], [-1.222, 3.828, 13.836], [-15.628, 1.194, 14.111], [-13.078, 5.058, 14.603], [-13.06, 2.387, 14.649], [-3.657, 2.367, 14.567], [-18.035, 2.592, 14.618], [-3.662, 5.123, 14.619], [-18.061, 5.318, 14.647], [-8.334, 2.288, 15.073], [-8.3, 5.02, 15.144], [-1.224, 1.128, 15.44], [-5.919, 3.69, 15.551], [-15.57, 3.869, 15.505], [-10.778, 0.963, 15.671], [-2.749, 3.739, 16.943], [-17.074, 1.187, 16.969], [-12.266, 3.746, 17.038], [-7.428, 1.004, 17.289], [-4.53, 1.048, 16.964], [-19.033, 3.878, 16.933], [-14.083, 0.991, 16.96], [-9.378, 3.67, 17.248], [-1.204, 1.077, 18.412], [-15.591, 3.794, 18.472], [-10.824, 1.016, 18.607], [-5.999, 3.731, 18.516], [-3.594, 2.4, 19.29], [-18.018, 5.168, 19.236], [-13.228, 2.393, 19.336], [-8.414, 5.082, 19.496], [-3.596, 5.127, 19.278], [-18.034, 2.468, 19.245], [-13.222, 5.12, 19.356], [-8.407, 2.378, 19.51], [-5.981, 1.026, 20.243], [-1.185, 3.795, 20.13], [-15.64, 1.066, 20.168], [-10.826, 3.744, 20.291], [-2.651, 1.044, 21.574], [-17.092, 3.799, 21.58], [-12.307, 1.042, 21.693], [-7.447, 3.75, 21.778], [-4.507, 3.762, 21.617], [-18.944, 1.078, 21.565], [-14.159, 3.763, 21.665], [-9.358, 1.02, 21.778], [-1.196, 3.756, 23.021], [-15.597, 1.054, 23.098], [-10.818, 3.776, 23.208], [-6.021, 1.039, 23.16], [-3.567, 5.143, 23.884], [-18.018, 2.394, 23.881], [-13.223, 5.129, 24.006], [-8.408, 2.396, 24.055], [-3.587, 2.372, 23.898], [-18.041, 5.153, 23.863], [-13.228, 2.411, 24.002], [-8.415, 5.121, 24.065]]}}, {"contact_face": "(112)", "contact_strains_percent": [1.8, 0.6], "area_angstrom2": 104.6, "formula": "Ga20Hf47Si138", "electron_barrier_eV": 0.26, "hole_barrier_eV": 0.86, "interface_energy_J_per_m2": 0.21, "rough_electron_barriers_at_the_semiconductors_upper_and_lower_faces_from_the_field_in_its_middle_eV": [0.33, 0.19], "depth_of_the_deepest_atom_whose_bonding_differs_from_the_bulks_angstrom": 3.8, "k_mesh": [6, 2, 1], "largest_force_eV_per_angstrom": 0.107, "relaxation_settled": true, "thickest_mixed_layer_angstrom": 2.2, "contact_atoms": 67, "contact_atoms_over_3.6_angstrom_from_the_semiconductors": 36, "structure_from_the_learned_potential": {"lattice_angstrom": [[0.0, 5.44, 0.0], [-19.232, 0.0, 0.0], [1.555, -1.906, 38.126]], "species": ["Hf", "Hf", "Hf", "Hf", "Hf", "Hf", "Hf", "Ga", "Ga", "Hf", "Ga", "Ga", "Hf", "Hf", "Si", "Si", "Hf", "Si", "Hf", "Si", "Si", "Si", "Si", "Si", "Si", "Hf", "Si", "Hf", "Si", "Si", "Si", "Si", "Si", "Si", "Si", "Si", "Si", "Si", "Si", "Si", "Si", "Si", "Si", "Si", "Si", "Si", "Si", "Si", "Si", "Si", "Si", "Si", "Si", "Si", "Si", "Si", "Si", "Si", "Si", "Si", "Si", "Si", "Si", "Si", "Si", "Si", "Si", "Si", "Si", "Si", "Si", "Si", "Si", "Si", "Si", "Si", "Si", "Si", "Si", "Si", "Si", "Si", "Si", "Si", "Si", "Si", "Si", "Si", "Si", "Si", "Si", "Si", "Si", "Si", "Si", "Si", "Si", "Si", "Si", "Si", "Si", "Si", "Si", "Si", "Si", "Si", "Si", "Si", "Si", "Si", "Si", "Si", "Si", "Si", "Si", "Si", "Si", "Si", "Si", "Si", "Si", "Si", "Si", "Si", "Si", "Si", "Si", "Si", "Si", "Si", "Si", "Si", "Si", "Si", "Si", "Si", "Si", "Si", "Si", "Si", "Si", "Si", "Si", "Si", "Si", "Si", "Si", "Hf", "Si", "Si", "Si", "Si", "Si", "Hf", "Si", "Si", "Si", "Hf", "Si", "Hf", "Hf", "Ga", "Ga", "Ga", "Ga", "Hf", "Hf", "Hf", "Hf", "Hf", "Hf", "Hf", "Hf", "Hf", "Hf", "Ga", "Ga", "Hf", "Hf", "Ga", "Ga", "Hf", "Hf", "Hf", "Hf", "Hf", "Hf", "Ga", "Ga", "Hf", "Hf", "Ga", "Ga", "Hf", "Hf", "Hf", "Hf", "Hf", "Hf", "Ga", "Ga", "Hf", "Hf", "Ga", "Ga"], "cartesian_positions_angstrom": [[-14.882, 2.843, -17.064], [-5.311, 2.898, -17.096], [-0.457, 4.449, -16.488], [-10.066, 4.393, -16.234], [-3.702, 0.332, -15.78], [-13.396, 0.252, -15.539], [-16.453, 0.272, -15.602], [-2.87, 3.004, -15.675], [-17.318, 2.987, -15.573], [-6.71, 0.282, -15.482], [-12.557, 2.948, -15.332], [-7.626, 2.902, -15.203], [-0.507, 1.654, -15.078], [-10.122, 1.653, -14.502], [-1.766, 4.807, -14.139], [-8.697, 4.823, -13.878], [-5.114, 3.053, -13.971], [-18.5, 4.803, -13.934], [-15.074, 2.929, -13.866], [-11.291, 4.621, -13.805], [-17.514, 1.576, -13.466], [-2.808, 1.529, -13.442], [-14.891, 0.241, -13.321], [-5.024, 0.337, -13.353], [-12.657, 1.424, -13.249], [-7.472, 1.224, -12.442], [-2.1, 3.49, -12.263], [-0.559, 1.312, -11.989], [-9.718, 2.563, -11.728], [-7.846, 4.052, -11.582], [-19.01, 4.034, -11.65], [-11.448, 4.093, -11.527], [-4.104, 4.451, -11.572], [-15.174, 4.196, -11.477], [-17.07, 2.748, -11.495], [-13.319, 2.731, -11.446], [-5.785, 2.893, -11.335], [-9.626, 1.395, -9.659], [-7.768, 5.424, -9.639], [-1.915, 1.42, -9.698], [-11.496, 0.022, -9.624], [-19.183, 5.417, -9.632], [-17.236, 1.352, -9.602], [-13.416, 1.362, -9.557], [-15.319, 0.008, -9.525], [-3.858, 0.1, -9.547], [-5.828, 1.359, -9.569], [-9.609, 2.735, -7.717], [-1.913, 2.716, -7.733], [-11.519, 4.095, -7.702], [-7.704, 4.096, -7.689], [-19.22, 4.064, -7.702], [-3.854, 4.067, -7.711], [-17.289, 2.718, -7.682], [-13.429, 2.727, -7.652], [-15.36, 4.059, -7.644], [-5.804, 2.736, -7.669], [-13.446, 1.353, -5.753], [-9.612, 1.375, -5.782], [-5.769, 1.357, -5.762], [-1.924, 1.368, -5.787], [-17.309, 1.354, -5.765], [-11.523, 0.003, -5.769], [-7.698, 0.015, -5.766], [-3.844, -0.006, -5.78], [-0.004, 0.004, -5.78], [-15.379, 0.01, -5.752], [-11.539, 4.08, -3.846], [-7.693, 4.08, -3.846], [-3.846, 4.08, -3.846], [0.0, 4.08, -3.846], [-15.386, 4.08, -3.846], [-9.616, 2.72, -3.846], [-5.77, 2.72, -3.846], [-1.923, 2.72, -3.846], [-17.309, 2.72, -3.846], [-13.462, 2.72, -3.846], [-9.616, 1.36, -1.923], [-5.77, 1.36, -1.923], [-1.923, 1.36, -1.923], [-17.309, 1.36, -1.923], [-13.462, 1.36, -1.923], [-7.693, 0.0, -1.923], [-3.846, 0.0, -1.923], [-19.232, 0.0, -1.923], [-15.386, 0.0, -1.923], [-11.539, 0.0, -1.923], [-7.693, 4.08, 0.0], [-3.846, 4.08, 0.0], [0.0, 4.08, 0.0], [-15.386, 4.08, 0.0], [-11.539, 4.08, 0.0], [-5.77, 2.72, 0.0], [-1.923, 2.72, 0.0], [-17.309, 2.72, 0.0], [-13.462, 2.72, 0.0], [-9.616, 2.72, 0.0], [-5.77, 1.36, 1.923], [-1.923, 1.36, 1.923], [-17.309, 1.36, 1.923], [-13.462, 1.36, 1.923], [-9.616, 1.36, 1.923], [-3.846, 0.0, 1.923], [-19.232, 0.0, 1.923], [-15.386, 0.0, 1.923], [-11.539, 0.0, 1.923], [-7.693, 0.0, 1.923], [-3.846, 4.08, 3.846], [0.0, 4.08, 3.846], [-15.386, 4.08, 3.846], [-11.539, 4.08, 3.846], [-7.693, 4.08, 3.846], [-1.923, 2.72, 3.846], [-17.309, 2.72, 3.846], [-13.462, 2.72, 3.846], [-9.616, 2.72, 3.846], [-5.77, 2.72, 3.846], [-1.908, 1.32, 5.718], [-17.302, 1.362, 5.801], [-13.47, 1.398, 5.792], [-9.627, 1.362, 5.78], [-5.794, 1.339, 5.734], [0.017, -0.024, 5.781], [-15.385, 0.021, 5.779], [-11.552, 0.004, 5.832], [-7.712, -0.018, 5.789], [-3.854, 0.02, 5.716], [-3.843, 4.01, 7.539], [-19.23, 3.999, 7.669], [-5.777, 2.71, 7.627], [-9.638, 2.743, 7.692], [-1.932, 2.671, 7.612], [-13.472, 2.83, 7.693], [-7.71, 4.059, 7.73], [-17.316, 2.682, 7.768], [-11.528, 4.137, 7.831], [-15.431, 4.174, 7.758], [-13.45, 1.066, 9.178], [-5.722, 1.268, 9.462], [-1.937, 1.23, 9.451], [-3.851, 5.255, 9.483], [-0.047, 5.327, 9.565], [-9.576, 1.407, 9.605], [-7.666, 0.018, 9.637], [-17.543, 1.412, 9.809], [-15.529, 0.078, 9.76], [-11.359, 5.259, 9.955], [-15.35, 2.84, 10.206], [-10.998, 2.108, 11.347], [-13.038, 3.389, 11.34], [-3.902, 3.703, 11.314], [-6.157, 2.474, 11.365], [-1.284, 2.375, 11.341], [-13.306, 0.624, 11.774], [-7.437, 4.622, 11.824], [-0.155, 4.492, 11.76], [-9.897, 4.536, 11.874], [-3.734, 1.015, 11.867], [-16.762, 4.456, 11.858], [-18.008, 2.12, 12.54], [-8.62, 2.167, 12.708], [-15.658, 0.757, 13.311], [-6.148, 0.907, 13.416], [-1.282, 0.845, 13.332], [-10.954, 0.716, 13.508], [-14.771, 3.388, 13.452], [-2.265, 3.567, 13.508], [-5.301, 3.628, 13.599], [-11.722, 3.397, 13.675], [-8.54, 4.799, 14.335], [-18.107, 4.774, 14.216], [-13.327, 0.832, 15.032], [-3.734, 0.97, 15.006], [-7.088, 2.254, 15.788], [-16.637, 2.143, 15.679], [-1.293, 4.973, 15.691], [-10.91, 4.906, 15.867], [-0.331, 2.225, 15.661], [-9.964, 2.164, 15.836], [-6.154, 5.004, 15.83], [-15.701, 4.875, 15.692], [-3.741, 3.558, 16.42], [-13.308, 3.435, 16.449], [-18.113, 5.078, 17.263], [-8.53, 5.105, 17.435], [-2.269, 0.956, 17.942], [-11.844, 0.92, 18.1], [-15.698, 3.625, 17.968], [-6.133, 3.687, 18.092], [-14.77, 0.898, 17.999], [-5.204, 0.98, 18.073], [-1.322, 3.666, 17.932], [-10.916, 3.64, 18.114], [-18.126, 2.22, 18.595], [-8.515, 2.227, 18.806], [-13.318, 3.793, 19.645], [-3.737, 3.844, 19.591], [-16.663, 5.093, 20.219], [-7.054, 5.149, 20.43], [-10.91, 2.352, 20.384], [-1.317, 2.379, 20.157], [-9.975, 5.099, 20.435], [-0.344, 5.122, 20.156], [-15.712, 2.364, 20.229], [-6.127, 2.413, 20.393]]}, "structure_relaxed_in_r2scan": {"lattice_angstrom": [[0.0, 5.44, 0.0], [-19.232, 0.0, 0.0], [1.575, -1.958, 38.108]], "species": ["Hf", "Hf", "Hf", "Hf", "Hf", "Hf", "Hf", "Ga", "Ga", "Hf", "Ga", "Ga", "Hf", "Hf", "Si", "Si", "Hf", "Si", "Hf", "Si", "Si", "Si", "Si", "Si", "Si", "Hf", "Si", "Hf", "Si", "Si", "Si", "Si", "Si", "Si", "Si", "Si", "Si", "Si", "Si", "Si", "Si", "Si", "Si", "Si", "Si", "Si", "Si", "Si", "Si", "Si", "Si", "Si", "Si", "Si", "Si", "Si", "Si", "Si", "Si", "Si", "Si", "Si", "Si", "Si", "Si", "Si", "Si", "Si", "Si", "Si", "Si", "Si", "Si", "Si", "Si", "Si", "Si", "Si", "Si", "Si", "Si", "Si", "Si", "Si", "Si", "Si", "Si", "Si", "Si", "Si", "Si", "Si", "Si", "Si", "Si", "Si", "Si", "Si", "Si", "Si", "Si", "Si", "Si", "Si", "Si", "Si", "Si", "Si", "Si", "Si", "Si", "Si", "Si", "Si", "Si", "Si", "Si", "Si", "Si", "Si", "Si", "Si", "Si", "Si", "Si", "Si", "Si", "Si", "Si", "Si", "Si", "Si", "Si", "Si", "Si", "Si", "Si", "Si", "Si", "Si", "Si", "Si", "Si", "Si", "Si", "Si", "Si", "Hf", "Si", "Si", "Si", "Si", "Si", "Hf", "Si", "Si", "Si", "Hf", "Si", "Hf", "Hf", "Ga", "Ga", "Ga", "Ga", "Hf", "Hf", "Hf", "Hf", "Hf", "Hf", "Hf", "Hf", "Hf", "Hf", "Ga", "Ga", "Hf", "Hf", "Ga", "Ga", "Hf", "Hf", "Hf", "Hf", "Hf", "Hf", "Ga", "Ga", "Hf", "Hf", "Ga", "Ga", "Hf", "Hf", "Hf", "Hf", "Hf", "Hf", "Ga", "Ga", "Hf", "Hf", "Ga", "Ga"], "cartesian_positions_angstrom": [[-14.902, 2.892, -17.045], [-5.295, 2.918, -17.088], [-0.463, 4.423, -16.484], [-10.087, 4.403, -16.195], [-3.707, 0.357, -15.749], [-13.442, 0.235, -15.535], [-16.463, 0.253, -15.624], [-2.896, 3.023, -15.664], [-17.302, 2.973, -15.582], [-6.723, 0.355, -15.469], [-12.558, 2.949, -15.358], [-7.62, 2.974, -15.283], [-0.515, 1.663, -15.037], [-10.072, 1.658, -14.557], [-1.756, 4.787, -14.153], [-8.687, 4.792, -13.9], [-5.134, 3.051, -13.915], [-18.517, 4.766, -13.969], [-15.055, 2.906, -13.824], [-11.413, 4.735, -13.805], [-17.457, 1.528, -13.469], [-2.827, 1.441, -13.358], [-14.986, 0.264, -13.318], [-5.042, 0.342, -13.35], [-12.63, 1.479, -13.286], [-7.457, 1.168, -12.348], [-2.103, 3.45, -12.295], [-0.494, 1.299, -11.968], [-9.724, 2.524, -11.781], [-7.829, 4.004, -11.569], [-19.002, 4.019, -11.672], [-11.428, 4.082, -11.551], [-4.073, 4.466, -11.575], [-15.164, 4.247, -11.49], [-17.062, 2.747, -11.525], [-13.307, 2.737, -11.46], [-5.762, 2.897, -11.276], [-9.613, 1.389, -9.681], [-7.768, 5.388, -9.625], [-1.921, 1.43, -9.696], [-11.499, 0.023, -9.645], [-19.204, 5.409, -9.622], [-17.257, 1.362, -9.628], [-13.425, 1.372, -9.572], [-15.335, 0.012, -9.524], [-3.848, 0.098, -9.533], [-5.824, 1.342, -9.556], [-9.609, 2.729, -7.73], [-1.912, 2.707, -7.735], [-11.519, 4.096, -7.717], [-7.704, 4.09, -7.668], [-19.217, 4.054, -7.705], [-3.854, 4.059, -7.708], [-17.292, 2.708, -7.69], [-13.429, 2.727, -7.661], [-15.365, 4.055, -7.65], [-5.804, 2.726, -7.66], [-13.445, 1.354, -5.757], [-9.617, 1.375, -5.787], [-5.768, 1.353, -5.757], [-1.921, 1.367, -5.788], [-17.307, 1.353, -5.766], [-11.525, -0.003, -5.776], [-7.7, 0.017, -5.758], [-3.842, -0.01, -5.782], [-0.0, 0.0, -5.786], [-15.377, 0.006, -5.756], [-11.539, 4.08, -3.846], [-7.693, 4.08, -3.846], [-3.846, 4.08, -3.846], [0.0, 4.08, -3.846], [-15.386, 4.08, -3.846], [-9.616, 2.72, -3.846], [-5.77, 2.72, -3.846], [-1.923, 2.72, -3.846], [-17.309, 2.72, -3.846], [-13.462, 2.72, -3.846], [-9.616, 1.36, -1.923], [-5.77, 1.36, -1.923], [-1.923, 1.36, -1.923], [-17.309, 1.36, -1.923], [-13.462, 1.36, -1.923], [-7.693, 0.0, -1.923], [-3.846, 0.0, -1.923], [-19.232, 0.0, -1.923], [-15.386, 0.0, -1.923], [-11.539, 0.0, -1.923], [-7.693, 4.08, 0.0], [-3.846, 4.08, 0.0], [0.0, 4.08, 0.0], [-15.386, 4.08, 0.0], [-11.539, 4.08, 0.0], [-5.77, 2.72, 0.0], [-1.923, 2.72, 0.0], [-17.309, 2.72, 0.0], [-13.462, 2.72, 0.0], [-9.616, 2.72, 0.0], [-5.77, 1.36, 1.923], [-1.923, 1.36, 1.923], [-17.309, 1.36, 1.923], [-13.462, 1.36, 1.923], [-9.616, 1.36, 1.923], [-3.846, 0.0, 1.923], [-19.232, 0.0, 1.923], [-15.386, 0.0, 1.923], [-11.539, 0.0, 1.923], [-7.693, 0.0, 1.923], [-3.846, 4.08, 3.846], [0.0, 4.08, 3.846], [-15.386, 4.08, 3.846], [-11.539, 4.08, 3.846], [-7.693, 4.08, 3.846], [-1.923, 2.72, 3.846], [-17.309, 2.72, 3.846], [-13.462, 2.72, 3.846], [-9.616, 2.72, 3.846], [-5.77, 2.72, 3.846], [-1.907, 1.324, 5.722], [-17.299, 1.371, 5.808], [-13.469, 1.413, 5.796], [-9.628, 1.367, 5.786], [-5.798, 1.341, 5.735], [0.021, -0.02, 5.783], [-15.381, 0.03, 5.766], [-11.553, 0.008, 5.831], [-7.714, -0.016, 5.793], [-3.855, 0.026, 5.713], [-3.843, 4.009, 7.527], [-19.22, 4.004, 7.677], [-5.775, 2.708, 7.628], [-9.64, 2.742, 7.701], [-1.929, 2.674, 7.616], [-13.468, 2.829, 7.709], [-7.709, 4.062, 7.736], [-17.3, 2.694, 7.774], [-11.531, 4.157, 7.841], [-15.412, 4.23, 7.764], [-13.497, 0.973, 9.08], [-5.713, 1.278, 9.472], [-1.954, 1.235, 9.451], [-3.854, 5.217, 9.481], [-0.067, 5.334, 9.588], [-9.571, 1.371, 9.596], [-7.646, 0.012, 9.659], [-17.588, 1.44, 9.83], [-15.585, 0.105, 9.79], [-11.345, 5.243, 9.982], [-15.357, 2.832, 10.139], [-10.993, 2.077, 11.348], [-13.005, 3.352, 11.275], [-3.883, 3.705, 11.304], [-6.185, 2.464, 11.375], [-1.254, 2.357, 11.336], [-13.357, 0.566, 11.722], [-7.399, 4.638, 11.867], [-0.199, 4.494, 11.787], [-9.912, 4.517, 11.904], [-3.74, 1.075, 11.816], [-16.691, 4.492, 11.873], [-18.004, 2.146, 12.601], [-8.607, 2.186, 12.768], [-15.628, 0.743, 13.387], [-6.119, 0.938, 13.442], [-1.309, 0.872, 13.35], [-10.976, 0.729, 13.5], [-14.744, 3.366, 13.442], [-2.26, 3.596, 13.493], [-5.292, 3.657, 13.593], [-11.734, 3.414, 13.684], [-8.523, 4.859, 14.318], [-18.115, 4.82, 14.17], [-13.31, 0.84, 15.03], [-3.718, 0.96, 15.0], [-7.074, 2.25, 15.804], [-16.644, 2.156, 15.661], [-1.29, 4.957, 15.703], [-10.901, 4.915, 15.874], [-0.336, 2.211, 15.653], [-9.959, 2.181, 15.806], [-6.139, 4.997, 15.846], [-15.698, 4.876, 15.668], [-3.731, 3.565, 16.412], [-13.301, 3.456, 16.435], [-18.111, 5.055, 17.245], [-8.519, 5.101, 17.418], [-2.266, 0.936, 17.933], [-11.855, 0.903, 18.112], [-15.7, 3.618, 17.959], [-6.122, 3.68, 18.089], [-14.765, 0.895, 17.969], [-5.182, 0.965, 18.086], [-1.323, 3.641, 17.936], [-10.907, 3.631, 18.101], [-18.127, 2.19, 18.597], [-8.505, 2.224, 18.824], [-13.323, 3.768, 19.634], [-3.718, 3.81, 19.603], [-16.667, 5.085, 20.198], [-7.05, 5.12, 20.422], [-10.909, 2.353, 20.36], [-1.308, 2.359, 20.153], [-9.972, 5.096, 20.405], [-0.346, 5.084, 20.162], [-15.718, 2.354, 20.201], [-6.108, 2.394, 20.394]]}}, {"contact_face": "(100)", "contact_strains_percent": [3.3, -4.0], "area_angstrom2": 104.6, "formula": "Ga18Hf51Si131", "electron_barrier_eV": 0.25, "hole_barrier_eV": 0.87, "interface_energy_J_per_m2": 0.17, "depth_of_the_deepest_atom_whose_bonding_differs_from_the_bulks_angstrom": 4.0, "k_mesh": [6, 2, 1], "largest_force_eV_per_angstrom": 0.096, "relaxation_settled": true, "thickest_mixed_layer_angstrom": 2.0, "contact_atoms": 69, "contact_atoms_over_3.6_angstrom_from_the_semiconductors": 42, "structure_from_the_learned_potential": {"lattice_angstrom": [[0.0, 5.44, 0.0], [-19.232, 0.0, 0.0], [-6.466, -0.064, 36.851]], "species": ["Ga", "Ga", "Ga", "Ga", "Ga", "Ga", "Hf", "Hf", "Hf", "Hf", "Hf", "Hf", "Hf", "Hf", "Hf", "Hf", "Hf", "Hf", "Si", "Si", "Si", "Si", "Si", "Si", "Si", "Si", "Si", "Si", "Hf", "Si", "Si", "Hf", "Si", "Si", "Si", "Si", "Si", "Si", "Si", "Si", "Si", "Si", "Si", "Si", "Si", "Si", "Si", "Si", "Si", "Si", "Si", "Si", "Si", "Si", "Si", "Si", "Si", "Si", "Si", "Si", "Si", "Si", "Si", "Si", "Si", "Si", "Si", "Si", "Si", "Si", "Si", "Si", "Si", "Si", "Si", "Si", "Si", "Si", "Si", "Si", "Si", "Si", "Si", "Si", "Si", "Si", "Si", "Si", "Si", "Si", "Si", "Si", "Si", "Si", "Si", "Si", "Si", "Si", "Si", "Si", "Si", "Si", "Si", "Si", "Si", "Si", "Si", "Si", "Si", "Si", "Si", "Si", "Si", "Si", "Si", "Si", "Si", "Si", "Si", "Si", "Si", "Si", "Si", "Si", "Si", "Si", "Si", "Si", "Si", "Si", "Si", "Si", "Si", "Si", "Si", "Si", "Si", "Si", "Si", "Hf", "Si", "Si", "Si", "Si", "Si", "Si", "Si", "Si", "Si", "Si", "Si", "Si", "Hf", "Hf", "Hf", "Hf", "Hf", "Hf", "Hf", "Hf", "Hf", "Hf", "Hf", "Hf", "Ga", "Ga", "Ga", "Ga", "Ga", "Ga", "Hf", "Hf", "Hf", "Hf", "Hf", "Hf", "Hf", "Hf", "Hf", "Hf", "Hf", "Hf", "Ga", "Ga", "Ga", "Ga", "Ga", "Ga", "Hf", "Hf", "Hf", "Hf", "Hf", "Hf", "Hf", "Hf", "Hf", "Hf", "Hf", "Hf"], "cartesian_positions_angstrom": [[-1.148, 4.042, -15.181], [-1.132, 1.334, -15.162], [-7.556, 4.057, -15.023], [-7.528, 1.302, -15.0], [-13.919, 4.069, -14.856], [-13.927, 1.35, -14.844], [-3.477, 2.672, -14.24], [-9.735, 2.701, -13.944], [-5.307, -0.131, -14.044], [-18.095, -0.046, -14.026], [-16.252, 2.762, -13.922], [-11.63, -0.039, -13.851], [-2.358, -0.076, -13.096], [-6.45, 2.696, -12.828], [-0.144, 2.768, -12.91], [-15.078, -0.023, -12.58], [-12.882, 2.69, -12.552], [-8.425, -0.06, -12.614], [-4.488, 1.251, -11.971], [-10.634, 1.388, -11.774], [-2.404, 2.315, -11.735], [-10.618, 3.954, -11.656], [-4.288, 4.027, -11.74], [-17.326, 1.446, -11.818], [-0.23, -0.019, -11.769], [-8.555, 2.696, -11.379], [-15.256, 2.836, -11.457], [-12.718, 0.067, -11.315], [-17.421, 4.104, -10.802], [-13.803, 1.746, -9.98], [-7.644, 5.263, -9.88], [-1.828, 4.084, -10.022], [-5.887, 1.418, -9.896], [-11.143, 5.074, -9.658], [-15.404, 0.051, -9.632], [-9.434, 1.312, -9.582], [-2.098, 1.405, -9.461], [-4.047, -0.043, -9.56], [-17.254, 1.496, -9.439], [-0.001, 0.332, -9.28], [-7.676, 4.06, -7.81], [-13.458, 2.694, -7.777], [-5.791, 2.656, -7.819], [-19.257, 4.099, -7.609], [-15.282, 4.16, -7.691], [-9.584, 2.681, -7.664], [-3.928, 4.072, -7.628], [-11.521, 3.987, -7.646], [-17.254, 2.878, -7.599], [-1.985, 2.754, -7.557], [-13.442, 1.371, -5.805], [-9.584, 1.321, -5.759], [-5.801, 1.372, -5.815], [-1.944, 1.333, -5.714], [-17.284, 1.384, -5.766], [-11.53, -0.006, -5.777], [-7.676, -0.05, -5.823], [-3.89, 0.02, -5.745], [0.003, 0.047, -5.729], [-15.357, 0.03, -5.754], [-11.539, 4.08, -3.846], [-7.693, 4.08, -3.846], [-3.846, 4.08, -3.846], [0.0, 4.08, -3.846], [-15.386, 4.08, -3.846], [-9.616, 2.72, -3.846], [-5.77, 2.72, -3.846], [-1.923, 2.72, -3.846], [-17.309, 2.72, -3.846], [-13.462, 2.72, -3.846], [-9.616, 1.36, -1.923], [-5.77, 1.36, -1.923], [-1.923, 1.36, -1.923], [-17.309, 1.36, -1.923], [-13.462, 1.36, -1.923], [-7.693, 0.0, -1.923], [-3.846, 0.0, -1.923], [-19.232, 0.0, -1.923], [-15.386, 0.0, -1.923], [-11.539, 0.0, -1.923], [-7.693, 4.08, 0.0], [-3.846, 4.08, 0.0], [0.0, 4.08, 0.0], [-15.386, 4.08, 0.0], [-11.539, 4.08, 0.0], [-5.77, 2.72, 0.0], [-1.923, 2.72, 0.0], [-17.309, 2.72, 0.0], [-13.462, 2.72, 0.0], [-9.616, 2.72, 0.0], [-5.77, 1.36, 1.923], [-1.923, 1.36, 1.923], [-17.309, 1.36, 1.923], [-13.462, 1.36, 1.923], [-9.616, 1.36, 1.923], [-3.846, 0.0, 1.923], [-19.232, 0.0, 1.923], [-15.386, 0.0, 1.923], [-11.539, 0.0, 1.923], [-7.693, 0.0, 1.923], [-3.846, 4.08, 3.846], [0.0, 4.08, 3.846], [-15.386, 4.08, 3.846], [-11.539, 4.08, 3.846], [-7.693, 4.08, 3.846], [-1.923, 2.72, 3.846], [-17.309, 2.72, 3.846], [-13.462, 2.72, 3.846], [-9.616, 2.72, 3.846], [-5.77, 2.72, 3.846], [-1.921, 1.345, 5.792], [-17.32, 1.355, 5.78], [-13.472, 1.323, 5.713], [-9.61, 1.37, 5.77], [-5.768, 1.352, 5.757], [-0.01, -0.021, 5.836], [-15.402, -0.02, 5.765], [-11.528, 0.032, 5.729], [-7.701, 0.002, 5.769], [-3.838, 0.001, 5.78], [-13.412, 2.721, 7.565], [-5.769, 2.767, 7.63], [-15.354, 4.016, 7.661], [-11.557, 4.097, 7.604], [-9.672, 2.758, 7.673], [-17.35, 2.74, 7.691], [-3.812, 4.075, 7.706], [-7.728, 4.065, 7.682], [-0.076, 4.027, 7.785], [-1.954, 2.558, 7.81], [-15.219, 0.132, 9.381], [-17.25, 1.207, 9.423], [-13.272, 1.402, 9.468], [-7.791, 0.096, 9.503], [-5.894, 1.443, 9.537], [-9.708, 1.407, 9.596], [-11.488, 5.293, 9.619], [-4.117, 5.365, 9.75], [-18.66, 4.864, 9.988], [-1.936, 3.913, 10.048], [-2.189, 1.145, 10.722], [-6.265, 2.592, 11.544], [-0.176, 2.659, 11.53], [-12.963, 2.569, 11.495], [-15.208, 5.092, 11.62], [-8.619, 5.003, 11.594], [-10.819, 3.985, 11.633], [-17.344, 1.371, 11.759], [-4.214, 4.004, 11.818], [-17.317, 3.975, 11.792], [-10.766, 1.381, 11.776], [-4.257, 1.288, 12.038], [-0.392, 5.368, 12.625], [-8.608, 2.544, 12.754], [-12.892, 5.352, 12.757], [-6.404, 5.31, 12.853], [-15.183, 2.592, 12.891], [-2.26, 2.648, 13.066], [-9.889, 5.354, 13.935], [-16.408, 5.389, 14.015], [-18.242, 2.668, 14.014], [-11.753, 2.676, 13.976], [-5.284, 2.637, 14.128], [-3.44, 5.307, 14.176], [-7.6, 3.975, 15.022], [-7.583, 1.244, 15.027], [-14.064, 4.005, 15.015], [-14.039, 1.257, 15.032], [-1.162, 1.237, 15.151], [-1.153, 4.045, 15.158], [-11.831, 5.342, 16.079], [-5.402, 5.339, 16.224], [-18.202, 5.354, 16.273], [-9.816, 2.62, 16.095], [-3.377, 2.647, 16.272], [-16.262, 2.63, 16.168], [-13.076, 2.637, 17.328], [-6.598, 2.618, 17.337], [-0.209, 2.64, 17.439], [-15.017, 5.356, 17.342], [-8.592, 5.345, 17.302], [-2.121, 5.357, 17.483], [-17.206, 3.984, 18.508], [-10.829, 3.993, 18.347], [-4.36, 3.992, 18.505], [-17.216, 1.282, 18.509], [-10.842, 1.255, 18.346], [-4.359, 1.272, 18.505], [-14.984, 2.619, 19.554], [-8.598, 2.616, 19.397], [-2.136, 2.639, 19.643], [-13.066, 5.336, 19.487], [-6.62, 5.352, 19.437], [-0.19, 5.354, 19.667], [-16.241, 5.35, 20.772], [-9.848, 5.353, 20.612], [-3.346, 5.351, 20.796], [-18.196, 2.64, 20.819], [-11.868, 2.634, 20.585], [-5.366, 2.638, 20.734]]}, "structure_relaxed_in_r2scan": {"lattice_angstrom": [[0.0, 5.44, 0.0], [-19.232, 0.0, 0.0], [-6.476, -0.078, 36.824]], "species": ["Ga", "Ga", "Ga", "Ga", "Ga", "Ga", "Hf", "Hf", "Hf", "Hf", "Hf", "Hf", "Hf", "Hf", "Hf", "Hf", "Hf", "Hf", "Si", "Si", "Si", "Si", "Si", "Si", "Si", "Si", "Si", "Si", "Hf", "Si", "Si", "Hf", "Si", "Si", "Si", "Si", "Si", "Si", "Si", "Si", "Si", "Si", "Si", "Si", "Si", "Si", "Si", "Si", "Si", "Si", "Si", "Si", "Si", "Si", "Si", "Si", "Si", "Si", "Si", "Si", "Si", "Si", "Si", "Si", "Si", "Si", "Si", "Si", "Si", "Si", "Si", "Si", "Si", "Si", "Si", "Si", "Si", "Si", "Si", "Si", "Si", "Si", "Si", "Si", "Si", "Si", "Si", "Si", "Si", "Si", "Si", "Si", "Si", "Si", "Si", "Si", "Si", "Si", "Si", "Si", "Si", "Si", "Si", "Si", "Si", "Si", "Si", "Si", "Si", "Si", "Si", "Si", "Si", "Si", "Si", "Si", "Si", "Si", "Si", "Si", "Si", "Si", "Si", "Si", "Si", "Si", "Si", "Si", "Si", "Si", "Si", "Si", "Si", "Si", "Si", "Si", "Si", "Si", "Si", "Hf", "Si", "Si", "Si", "Si", "Si", "Si", "Si", "Si", "Si", "Si", "Si", "Si", "Hf", "Hf", "Hf", "Hf", "Hf", "Hf", "Hf", "Hf", "Hf", "Hf", "Hf", "Hf", "Ga", "Ga", "Ga", "Ga", "Ga", "Ga", "Hf", "Hf", "Hf", "Hf", "Hf", "Hf", "Hf", "Hf", "Hf", "Hf", "Hf", "Hf", "Ga", "Ga", "Ga", "Ga", "Ga", "Ga", "Hf", "Hf", "Hf", "Hf", "Hf", "Hf", "Hf", "Hf", "Hf", "Hf", "Hf", "Hf"], "cartesian_positions_angstrom": [[-1.139, 4.055, -15.186], [-1.114, 1.36, -15.166], [-7.538, 4.056, -15.018], [-7.521, 1.314, -14.994], [-13.906, 4.077, -14.85], [-13.924, 1.372, -14.857], [-3.428, 2.699, -14.214], [-9.714, 2.676, -13.956], [-5.304, -0.086, -14.066], [-18.115, -0.056, -14.032], [-16.227, 2.775, -13.886], [-11.632, -0.023, -13.843], [-2.353, -0.031, -13.122], [-6.441, 2.706, -12.787], [-0.166, 2.781, -12.907], [-15.026, 0.001, -12.587], [-12.892, 2.682, -12.567], [-8.404, -0.09, -12.636], [-4.472, 1.249, -11.985], [-10.628, 1.41, -11.781], [-2.366, 2.256, -11.677], [-10.63, 3.957, -11.676], [-4.291, 4.062, -11.758], [-17.344, 1.437, -11.824], [-0.245, -0.025, -11.754], [-8.546, 2.668, -11.385], [-15.242, 2.885, -11.423], [-12.724, 0.069, -11.271], [-17.436, 4.105, -10.775], [-13.796, 1.78, -9.967], [-7.689, 5.322, -9.889], [-1.858, 4.088, -10.001], [-5.923, 1.439, -9.931], [-11.102, 5.048, -9.651], [-15.366, 0.028, -9.656], [-9.472, 1.356, -9.554], [-2.181, 1.378, -9.403], [-4.111, -0.061, -9.567], [-17.239, 1.451, -9.452], [-0.05, 0.391, -9.244], [-7.678, 4.072, -7.838], [-13.449, 2.676, -7.758], [-5.791, 2.644, -7.831], [-19.243, 4.071, -7.662], [-15.274, 4.148, -7.706], [-9.604, 2.709, -7.64], [-3.934, 4.062, -7.634], [-11.533, 4.002, -7.627], [-17.24, 2.856, -7.602], [-1.995, 2.739, -7.532], [-13.452, 1.367, -5.792], [-9.581, 1.324, -5.757], [-5.807, 1.372, -5.818], [-1.945, 1.323, -5.703], [-17.29, 1.368, -5.765], [-11.535, 0.003, -5.769], [-7.673, -0.058, -5.832], [-3.895, 0.014, -5.752], [-0.002, 0.02, -5.758], [-15.361, 0.017, -5.758], [-11.539, 4.08, -3.846], [-7.693, 4.08, -3.846], [-3.846, 4.08, -3.846], [0.0, 4.08, -3.846], [-15.386, 4.08, -3.846], [-9.616, 2.72, -3.846], [-5.77, 2.72, -3.846], [-1.923, 2.72, -3.846], [-17.309, 2.72, -3.846], [-13.462, 2.72, -3.846], [-9.616, 1.36, -1.923], [-5.77, 1.36, -1.923], [-1.923, 1.36, -1.923], [-17.309, 1.36, -1.923], [-13.462, 1.36, -1.923], [-7.693, 0.0, -1.923], [-3.846, 0.0, -1.923], [-19.232, 0.0, -1.923], [-15.386, 0.0, -1.923], [-11.539, 0.0, -1.923], [-7.693, 4.08, 0.0], [-3.846, 4.08, 0.0], [0.0, 4.08, 0.0], [-15.386, 4.08, 0.0], [-11.539, 4.08, 0.0], [-5.77, 2.72, 0.0], [-1.923, 2.72, 0.0], [-17.309, 2.72, 0.0], [-13.462, 2.72, 0.0], [-9.616, 2.72, 0.0], [-5.77, 1.36, 1.923], [-1.923, 1.36, 1.923], [-17.309, 1.36, 1.923], [-13.462, 1.36, 1.923], [-9.616, 1.36, 1.923], [-3.846, 0.0, 1.923], [-19.232, 0.0, 1.923], [-15.386, 0.0, 1.923], [-11.539, 0.0, 1.923], [-7.693, 0.0, 1.923], [-3.846, 4.08, 3.846], [0.0, 4.08, 3.846], [-15.386, 4.08, 3.846], [-11.539, 4.08, 3.846], [-7.693, 4.08, 3.846], [-1.923, 2.72, 3.846], [-17.309, 2.72, 3.846], [-13.462, 2.72, 3.846], [-9.616, 2.72, 3.846], [-5.77, 2.72, 3.846], [-1.918, 1.342, 5.786], [-17.321, 1.346, 5.781], [-13.484, 1.316, 5.705], [-9.611, 1.371, 5.769], [-5.768, 1.36, 5.766], [-0.008, -0.031, 5.842], [-15.408, -0.027, 5.766], [-11.533, 0.038, 5.722], [-7.7, 0.004, 5.771], [-3.839, 0.0, 5.785], [-13.426, 2.716, 7.549], [-5.762, 2.783, 7.638], [-15.368, 4.012, 7.659], [-11.58, 4.096, 7.587], [-9.694, 2.765, 7.661], [-17.363, 2.72, 7.701], [-3.794, 4.082, 7.705], [-7.738, 4.07, 7.687], [-0.09, 4.006, 7.784], [-1.975, 2.536, 7.804], [-15.222, 0.143, 9.371], [-17.273, 1.196, 9.456], [-13.275, 1.419, 9.463], [-7.812, 0.127, 9.488], [-5.899, 1.449, 9.536], [-9.756, 1.39, 9.557], [-11.52, 5.274, 9.608], [-4.127, 5.382, 9.78], [-18.646, 4.819, 9.979], [-1.942, 3.908, 10.036], [-2.167, 1.146, 10.765], [-6.297, 2.627, 11.554], [-0.173, 2.659, 11.522], [-12.943, 2.588, 11.482], [-15.176, 5.061, 11.602], [-8.605, 5.076, 11.606], [-10.785, 4.017, 11.64], [-17.313, 1.363, 11.793], [-4.242, 4.014, 11.816], [-17.285, 3.962, 11.788], [-10.706, 1.362, 11.779], [-4.289, 1.275, 12.047], [-0.387, 5.346, 12.609], [-8.584, 2.584, 12.834], [-12.896, 5.365, 12.791], [-6.416, 5.308, 12.922], [-15.146, 2.577, 12.9], [-2.274, 2.661, 13.048], [-9.858, 5.356, 13.981], [-16.376, 5.371, 14.017], [-18.225, 2.693, 14.006], [-11.728, 2.657, 13.952], [-5.297, 2.612, 14.152], [-3.427, 5.336, 14.194], [-7.59, 3.995, 15.063], [-7.582, 1.252, 15.064], [-14.037, 4.002, 15.02], [-14.025, 1.262, 15.036], [-1.133, 1.246, 15.115], [-1.14, 4.045, 15.132], [-11.827, 5.363, 16.097], [-5.385, 5.365, 16.243], [-18.186, 5.355, 16.252], [-9.801, 2.639, 16.105], [-3.349, 2.657, 16.247], [-16.26, 2.637, 16.161], [-13.077, 2.631, 17.344], [-6.571, 2.628, 17.366], [-0.186, 2.639, 17.431], [-15.019, 5.358, 17.352], [-8.596, 5.35, 17.335], [-2.102, 5.36, 17.457], [-17.21, 3.986, 18.504], [-10.84, 3.993, 18.353], [-4.339, 4.003, 18.502], [-17.213, 1.284, 18.502], [-10.839, 1.267, 18.348], [-4.338, 1.276, 18.495], [-14.986, 2.622, 19.54], [-8.601, 2.626, 19.376], [-2.127, 2.64, 19.614], [-13.06, 5.342, 19.462], [-6.598, 5.356, 19.43], [-0.187, 5.355, 19.635], [-16.237, 5.362, 20.774], [-9.824, 5.366, 20.597], [-3.336, 5.36, 20.781], [-18.191, 2.632, 20.801], [-11.856, 2.624, 20.606], [-5.353, 2.654, 20.734]]}}], "notes_on_the_results": {"notes": ["in all of its cells the two crystals have mixed, so the interface isn't abrupt: the barrier there is that of the mixed layer found, and not of the contact's own crystal and face, and the interface energy includes the heat of that reaction, as far as this thin cell and short search let it go", "the search could add or remove atoms at the chemical potentials given, as if from a reservoir, and the interface energy includes what that gained; had the two crystals been their only source, with pure elements left over, the same cells would give 0.42 J/m², or less if those elements reacted in turn"]}, "run_times": ["structure search with the learned potential PET-MAD, 6 runs (154 to 215 atoms): 589 to 1,165 s each on 16 vCPUs (AMD EPYC).", "r²SCAN relaxation in our DFT code, 2 runs (213 to 215 atoms): 401 to 502 s each on 60 vCPUs (AMD EPYC).", "r²SCAN single point in our DFT code (213 atoms): 934 s on 60 vCPUs (AMD EPYC).", "r²SCAN single point in our DFT code (215 atoms): 245 s on 60 vCPUs (AMD EPYC).", "r²SCAN relaxation in our DFT code, 2 runs (200 to 205 atoms): 418 to 469 s each on 16 vCPUs (AMD EPYC).", "r²SCAN single point in our DFT code, 2 runs (200 to 205 atoms): 300 to 369 s each on 16 vCPUs (AMD EPYC)."]}